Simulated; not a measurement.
{"formula": "Cd3Mn2Te5", "space_group": "I-4m2", "property": "lattice thermal conductivity", "of": {"temperature_K": 300}, "method": {"name": "the phonons' Boltzmann equation with three-phonon, four-phonon and isotope scattering but none by spins, and wave-like tunnelling between branches, on forces from r²SCAN+rVV10", "program": "The DFT code, phono3py 4.13 and FourPhonon 1.3, with our own scripts for the force constants", "known_error": "In our test of r²SCAN near 300 K on 44 crystals that are bonded in three dimensions, it lay typically 13% above single crystals' measured values and 50% above polycrystals', and one in ten was off by a factor of 2. None of those was a metal or a magnet, or held hydrogen."}, "notes": ["The crystal is taken as perfectly ordered, and any mixing of its elements on one kind of site, as in a solid solution, would usually lower the conductivity, and greatly if their masses differ widely.", "The conductivity is a mean over directions, for the perfect lattice as it is at 0 K, whether or not that survives to this temperature.", "The force constants were fitted to the forces in 64 randomly displaced supercells, with Born charges found by perturbation theory with PBEsol+U, on the crystal as relaxed in that, with a U of 3.9 eV on Mn.", "The strongest bonds set the cubic forces' share, which says little of a loosely held atom.", "The carriers' medians are weighted by the heat that each mode carries, and that of the free path needn't be the product of the other two. These medians follow whichever modes still carry the heat, so more scattering can raise them.", "Branches are counted from the lowest at each wavevector.", "The phonons' mesh has 1,014 wavevectors, and a listed mode's share of the heat is that of all its equivalent wavevectors together. The modes nearest Γ also stand for the longer waves that the mesh misses, so their shares, and those of the lowest frequencies, depend on the mesh. The four-phonon rates are sampled at random, so the lifetime and share of a mode that is scattered mostly that way can be far off.", "Tunnelling between branches is in the conductivity, and is left out of the shares of the heat and of the medians.", "An element's sites are numbered in the order in which the structure lists them.", "The heat capacity and the diffusivity too are the vibrations' alone.", "Wavevectors q are in the reciprocal axes of the conventional cell.", "The values leave out spin–orbit coupling.", "The remaining notes are on the crystal's structure and ground state.", "Without a U, the gap in r²SCAN+rVV10 of a compound with moments on an open d shell can be several times too narrow.", "With spin–orbit coupling a gap in r²SCAN+rVV10 is usually too narrow, so it needn't be nearer the real one than the gap without.", "r²SCAN+rVV10 can choose the wrong magnetic order, or give one to a crystal that really has none."], "caution": "Some of these results are doubtful; see the notes after them.", "values": {"conductivity_W_per_m_K": 3.7, "conductivity_by_axis_W_per_m_K": {"a": 4.1, "b": 4.1, "c": 3.0}, "isotopically_pure_conductivity_W_per_m_K": 3.8, "conductivity_in_100_nm_grains_W_per_m_K": 1.9, "conductivity_by_axis_within_one_100_nm_grain_W_per_m_K": {"a": 2.1, "b": 2.1, "c": 1.3}, "frequency_below_which_heat_is_carried_in_100_nm_grains_cm-1": {"50%": 32, "90%": 87}, "percent_of_heat_by_the_lowest_three_branches_in_100_nm_grains": 43, "lattice_thermal_diffusivity_mm2_per_s": 3.1, "isochoric_heat_capacity_MJ_per_m3_K": 1.22, "heat_carriers": {"median_free_path_nm": 130, "median_speed_km_per_s": 1.6, "median_lifetime_ps": 86, "percent_of_heat_capacity_that_carries_half_the_heat": 0.72}, "frequency_below_which_heat_is_carried_cm-1": {"50%": 24, "90%": 58}, "percent_of_heat_by_frequency_cm-1": {"0 to 10": 10, "10 to 20": 29, "20 to 30": 30, "30 to 40": 12, "40 to 50": 6, "50 to 60": 4, "60 to 70": 2, "70 to 80": 1, "80 to 90": 2, "over 90": 5}, "percent_of_heat_by_branch": {"1": 21, "2": 23, "3": 21, "4": 8, "5": 4, "6": 2, "7 to 30": 21}, "modes_that_carry_the_most_heat": [{"branch": 3, "at": "q = (1/13, 0, 1/3)", "equivalent_wavevectors": 8, "frequency_cm-1": 24, "speed_km_per_s": 3.4, "lifetime_ps": 93, "percent_of_heat": 5.0}, {"branch": 3, "at": "q = (1/13, 0, 0)", "equivalent_wavevectors": 4, "frequency_cm-1": 19, "speed_km_per_s": 3.2, "lifetime_ps": 130, "percent_of_heat": 4.0}, {"branch": 2, "at": "q = (1/13, 0, 1/3)", "equivalent_wavevectors": 8, "frequency_cm-1": 9, "speed_km_per_s": 1.6, "lifetime_ps": 330, "percent_of_heat": 3.9}, {"branch": 1, "at": "q = (1/13, 1/13, 1/3)", "equivalent_wavevectors": 8, "frequency_cm-1": 13, "speed_km_per_s": 1.7, "lifetime_ps": 200, "percent_of_heat": 2.5}, {"branch": 2, "at": "q = (1/13, 0, 0)", "equivalent_wavevectors": 4, "frequency_cm-1": 11, "speed_km_per_s": 1.9, "lifetime_ps": 210, "percent_of_heat": 2.3}, {"branch": 3, "at": "q = (0, 0, 1/3)", "equivalent_wavevectors": 2, "frequency_cm-1": 11, "speed_km_per_s": 3.1, "lifetime_ps": 310, "percent_of_heat": 2.2}, {"branch": 4, "at": "q = (1/13, 1/13, 1/3)", "equivalent_wavevectors": 8, "frequency_cm-1": 28, "speed_km_per_s": 3.0, "lifetime_ps": 60, "percent_of_heat": 2.2}, {"branch": 2, "at": "q = (2/13, 1/13, 1/3)", "equivalent_wavevectors": 16, "frequency_cm-1": 21, "speed_km_per_s": 1.7, "lifetime_ps": 110, "percent_of_heat": 1.9}], "heat_capacity_weighted_anharmonic_linewidth_percent_of_frequency": 1.9, "cubic_forces_at_classical_thermal_displacements_percent_of_harmonic": 24, "four_phonon_percent_of_heat_carrying_phonons_scattering": 32, "tunnelling_percent_of_conductivity": 3}, "structure": {"cell": {"a": 4.543, "c": 32.017}, "sites": [["Cd", "2a", 0, 0, 0], ["Cd", "4e", 0, 0, 0.1981], ["Mn", "4e", 0, 0, 0.401], ["Te", "2c", 0, 0.5, 0.25], ["Te", "4f", 0, 0.5, 0.0522], ["Te", "4f", 0, 0.5, 0.6459]], "relaxed_in": "r²SCAN+rVV10", "starting_structure": "a calculated one, made by putting other elements into a structure from the Materials Project or the Crystallography Open Database and relaxing it with the learned potential PET-OMat"}, "ground_state": {"method": "r²SCAN+rVV10", "program": "dft", "energy_above_hull_meV_per_atom": 12, "magnetic_order": "antiferromagnetic"}, "notes_on_the_results": {"notes": ["The forces are those of the antiferromagnetic state that was calculated, at 0 K. Its spins then have less symmetry than the crystal, so the fit averages the force constants over their domains, and misses the harmonic forces by 0.8%. Heat that the spins carry is left out, and so is their scattering of phonons. That scattering would lower the lattice's part, above all where the spins are disordered. In our test at 300 K, MnF₂, MnO and MnTe, and NiO and Fe₂O₃ with a U, came out at 0.7 to 1.4 times their measured conductivities, but Cr₂O₃ at 3.4 times.", "The conductivity would be 66% higher without four-phonon scattering, and 1% lower in the relaxation-time approximation. The rise without four-phonon scattering is more than those collisions' share suggests, partly since it rests on modes with little other scattering, which are sampled coarsely.", "Our own correction for the longest sound waves, which phono3py's mesh samples poorly, gives 12% of the conductivity.", "The grains' walls are taken to scatter every phonon. The conductivity in grains includes 0.10 W/(m K) of tunnelling, which was calculated again with the walls' scattering added to the modes' widths. The values by axis within one grain include tunnelling.", "By the fitted force constants, the lowest optical mode at Γ is 28 cm⁻¹, moving the atoms mostly perpendicular to c, with 51% of its kinetic energy on Cd (26% on Cd1 and 25% on Cd2) and 48% on Te (24% on Te2 and 17% on Te1); and the lowest mode of the waves that double the cell, at the zone-boundary point q = (0, 0, 1), is 16 cm⁻¹, moving the atoms mostly perpendicular to c, with 55% of its kinetic energy on Te (24% on Te3 and 18% on Te1) and 39% on Cd (38% on Cd2). Under 40 cm⁻¹ the fit can be off by tens of cm⁻¹, and can hide a weak instability. A mode can be low because its atoms are heavy, so these shares needn't show which atom is held most loosely.", "The fitted force constants give no imaginary phonon.", "Its harmonic spectrum, by frozen waves, leaves it unsettled whether any mode is imaginary.", "The remaining notes are on the crystal's structure and ground state.", "The ground state's band edges weren't searched for again with spin–orbit coupling, so its gap with that may be too wide."]}, "run_times": {"this_property": ["Drawing of randomly displaced supercells: 2 s on 4 vCPUs (AMD EPYC).", "r²SCAN+rVV10 single point, 68 runs (spin-polarised): from 16 s (60 atoms, 3 k-points) to 5.8 min (60 atoms, 12 k-points) on 16 vCPUs, summing to 97 min.", "PBEsol+U single point (20 atoms, 20 k-points, spin-polarised): 37 s on 4 vCPUs (Intel Xeon).", "PBEsol+U single point (20 atoms, 60 k-points, spin-polarised): 24 s on 16 vCPUs (Intel Xeon).", "PBEsol+U relaxation (20 atoms, 20 k-points, spin-polarised, 5 steps): 34 s on 16 vCPUs (Intel Xeon).", "PBEsol+U single point with band energies, 2 runs (20 atoms, 60 k-points, spin-polarised): 25 s (bands at 11 k-points) and 47 s (bands at 38 k-points) on 16 vCPUs (Intel Xeon).", "PBEsol+U DFPT permittivity and Born charges with their ground state (20 atoms, 48 k-points, 140-point k-mesh for the density and further k-points of its own for the field's response, spin-polarised): 5.1 min on 32 vCPUs (Intel Xeon).", "phono3py and FourPhonon, phonon Boltzmann transport with three-phonon scattering and randomly sampled four-phonon processes, after a fit of force constants to given forces (10 atoms, 1,014 three-phonon q-points): 4.4 min on 16 vCPUs (AMD EPYC).", "Together these used 30 vCPU-hours."]}}